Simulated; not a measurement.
{"step": "cyclo[CH(SiCl)CHCHCHCH]* → cyclo[CH(Si)CHCHCHCH]* + Cl*", "face": "MnP-type RhSi(011)", "about": "Part of a network of reactions for the thermal atomic layer deposition of RhSi on itself. The slab was cut from the crystal at rev-vdW-DF2's lattice (a = 5.570, b = 3.107, c = 6.393 Å), and is 7.0 Å thick, with its lowest 50% of atoms held and Si outermost. In rev-vdW-DF2 it had the lowest surface energy of 38 endings of 9 low-index faces that aren't polar, each in its smallest cell, at chemical potentials midway between those of the film's equilibria with its two neighbouring solids. In rev-vdW-DF2's tests of this slab with Cl, CO and an adatom, a finer k-mesh than the energies' moved an energy of adsorption by up to 0.02 eV (1.2%), and more held layers by 0.05 eV (3.8%), where the percentages are of those energies' mean size. The film is taken to be this form of the crystal, though it may grow in another, or be amorphous.", "method": "Plane-wave PAW DFT in our DFT code. rev-vdW-DF2 made the structures and vibrations, from starts that learned potentials proposed, and r²SCAN+rVV10, optB88-vdW and RPBE are single points on those structures. optB88-vdW is close kin to rev-vdW-DF2, so their agreement shows little, and RPBE has no dispersion, so it binds large fragments too weakly. A star marks what is adsorbed. Each fragment is alone in its cell on a clean face, where a film that grows is crowded and rough. Energies are electronic, with no zero-point energy unless they say so. The slab is Rh48Si48, with its lowest 48 atoms held, in a cell of 1.58 nm² by 22.5 Å, with a dipole correction. Its k-mesh is 2×2 shifted for structures and 2×2 shifted for energies, which are extrapolated from a Gaussian smearing of 0.2 eV. Each energy had a search for lower electronic states. rev-vdW-DF2's also tested for a magnet, and the other methods have spin only where it found one. Wavenumbers are with the slab held still, so by the reduced mass the stretch of a bond to one of its atoms is too low, by up to about half where that atom is much the lighter. Reactants and products are each at their lowest found, and apart, from runs that aren't among those timed here. Atoms count as bonded within 1.22 times the sum of their covalent radii plus 0.1 Å, and hollows of different stacking aren't told apart.", "search": "The learned potential PET-MAD began 18 scans and 40 guesses with the bonds half made, and refined the lowest, which it also tried at 24 other places. Another learned potential climbed from 32 copies of the lowest tops. DFT tried 3 of the lowest paths, and a lower one may exist. Moves between sites and conformers are taken to be faster than the step. One calculator jumped between all these structures, which is the likely cause of any warning on its trajectory's energy.", "known_errors": ["Against 15 barriers of small molecules on Ru, Rh, Ir and NiAl, derived from measurements (three are those of functionals that match molecular beams, one of them RPBE), the mean absolute error was 0.41 eV (46% of the mean size) in rev-vdW-DF2, 0.50 (55%) in r²SCAN+rVV10, 0.35 (39%) in optB88-vdW and 0.16 (18%) in RPBE. On average rev-vdW-DF2 put the 7 from the gas 0.56 eV (77%) too low, the 5 splittings on the surface 0.29 eV (31%) too low and the 3 recombinations 0.28 eV (22%) too high. In rev-vdW-DF2, 29 differences between them of over 0.2 eV (0.87 on average) were 58% off, and 86% had the right sign. So rev-vdW-DF2 missed our pass mark (0.2 eV and 25%, with differences under 50% off and 85% right in sign). RPBE met it. Trends between faces are barely tested. No measured case had a halogen, a precursor or a large ligand, or was on Mo or a silicide.", "A random 162 steps were searched again on PET-MAD alone, about three times as hard and from another seed. In rev-vdW-DF2 its top was over 0.1 eV lower (about 14% of a typical barrier) in 24, and that much higher in 11. Only 10 of the lower ones were converged saddles that lead to the products, and those were at most 0.5 eV lower.", "As a test of the program alone, VASP made r²SCAN+rVV10 single points on the same structures for 1099 steps of smaller fragments without spin. Its barriers differed from our DFT code's by a mean 0.004 eV (0.6% of their mean size), and by at most 0.03."], "outcome": "The top is a saddle that was converged on DFT's forces, with a negative curvature along its mode. DFT relaxations from its two sides gave the structures before and after it. Those could stop at 0.05 eV/Å, so either may be a shelf and no true minimum.", "top_above_the_reactants_eV": {"rev-vdW-DF2": 0.24, "r²SCAN+rVV10": 0.32, "optB88-vdW": 0.22, "RPBE": 0.0, "range": "0.32 eV, 164% of their mean size (0.10 eV without RPBE)"}, "reaction_energy_eV": {"rev-vdW-DF2": 0.2, "r²SCAN+rVV10": 0.26, "optB88-vdW": 0.16, "RPBE": -0.12, "range": "0.38 eV, 205% of their mean size (0.10 eV without RPBE)", "signs": "differ, but only by RPBE's"}, "rates": {"about": "By transition-state theory, at kT/h over the highest in free energy of the top and the two sides, with no tunnelling, diffusion or count of equivalent paths. Where two fragments meet, a constant is per site, and is to be multiplied by both coverages. The adsorbate's atoms vibrate harmonically on a rigid slab, with imaginary modes and those under 50 cm⁻¹ raised to that, which understates the entropy of what is loosely bound.", "°C": [200, 300, 400], "forward": {"rev-vdW-DF2_zero_point_change_to_the_top_eV": -0.02, "rev-vdW-DF2_prefactor_over_the_top_at_300_°C_per_s": "4.5e+12", "log10_rate_constant_per_s": {"rev-vdW-DF2": [10.2, 10.7, 11.0], "r²SCAN+rVV10": [9.4, 10.0, 10.4], "optB88-vdW": [10.5, 10.9, 11.2], "RPBE": [12.9, 12.9, 12.9], "range": [3.5, 2.9, 2.5], "range_without_RPBE": [1.1, 0.9, 0.8]}}, "backward": {"rev-vdW-DF2_zero_point_change_to_the_top_eV": 0.0, "rev-vdW-DF2_prefactor_over_the_top_at_300_°C_per_s": "1.9e+12", "log10_rate_constant_per_s": {"rev-vdW-DF2": [11.8, 11.9, 12.0], "r²SCAN+rVV10": [11.6, 11.7, 11.8], "optB88-vdW": [11.6, 11.7, 11.8], "RPBE": [11.1, 11.3, 11.4], "range": [0.7, 0.6, 0.6], "range_without_RPBE": [0.2, 0.2, 0.2]}}}, "in_rev-vdW-DF2": {"apart": {"cyclo[CH(SiCl)CHCHCHCH]*": "Si to 2 Rh; C to 1 Si (×2); C to 1 Rh", "Cl*": "Cl to 1 Si", "cyclo[CH(Si)CHCHCHCH]*": "Si to 3 Rh and 2 Si; C to 1 Si (×2)"}, "along_the_path": {"before": {"eV_against_the_top_on_the_structures_mesh": -0.12, "parting_Cl1–Si2_Å": 2.17, "bonded": "Si to 2 Rh and 1 Si; C to 1 Si (×2)"}, "top": {"eV_against_the_top_on_the_structures_mesh": 0.0, "parting_Cl1–Si2_Å": 2.76, "bonded": "Cl to 1 Si; Si to 3 Rh and 2 Si; C to 1 Si (×2)"}, "after": {"eV_against_the_top_on_the_structures_mesh": -0.04, "parting_Cl1–Si2_Å": 3.38, "bonded": "Cl to 1 Si; Si to 3 Rh and 2 Si; C to 1 Si (×2)"}}, "at_the_top": {"bonds_to_the_slab_Å": {"Cl1–Si(s)": [2.23], "Si2–Rh(s)": [2.29, 2.52, 2.85], "Si2–Si(s)": [2.71, 2.72], "C5–Si(s)": [1.95], "C11–Si(s)": [1.98]}, "own_bonds_Å": {"Si2–C3": 1.97, "C3–C5": 1.56, "C5–C7": 1.5, "C7–C9": 1.36, "C3–C11": 1.56, "C9–C11": 1.5}, "bader_charge_e": -1.1, "bader_charges_e": {"Cl1": -0.69, "Si2": 1.19, "C3": -0.55, "C5": -0.58, "C7": -0.07, "C9": -0.08, "C11": -0.54}, "work_function_eV": {"clean": 4.84, "with_it": 4.59}, "d_band_centre_of_the_bonded_atoms_when_clean_eV": -2.06, "largest_move_of_a_slab_atom_Å": 0.29, "wavenumbers_cm-1": "36i 81 87 134 170 192 235 257 306 328 368 461 604 661 708 728 757 820 883 892 956 966 973 994 1056 1085 1141 1214 1225 1303 1499 2959 2983 2999 3083 3102", "structure_Å": "Cl1 0.00 0.00 2.31; Si2 1.70 -1.72 0.98; C3 2.29 -3.01 2.35; H4 2.05 -2.67 3.37; C5 3.83 -3.02 2.10; H6 4.38 -2.37 2.79; C7 4.20 -4.48 2.16; H8 5.23 -4.83 2.17; C9 3.10 -5.28 2.25; H10 3.12 -6.37 2.30; C11 1.83 -4.48 2.14; H12 1.01 -4.80 2.81; Si(s) -0.54 0.46 0.20; Si(s) 1.18 -0.63 -1.46; Rh(s) 1.84 -2.94 -0.96; Rh(s) -0.72 -1.86 -0.52; Rh(s) 3.35 -0.40 -0.39; Si(s) 4.17 -2.56 0.24; Si(s) 1.54 -5.02 0.26"}}, "run_times": ["a search for a fragment's poses with the learned potential PET-MAD (108 atoms): 1,036 s on 16 vCPUs (AMD EPYC).", "a search for a step's saddles with the learned potential PET-MAD (108 atoms): 446 s on 16 vCPUs (AMD EPYC).", "rev-vdW-DF2 search for a saddle and its ends in our DFT code, with the learned potential PET-MAD choosing the steps, 2 runs (108 atoms): 562 to 763 s each on 16 vCPUs (AMD EPYC, Intel Xeon).", "rev-vdW-DF2 relaxation of a slab in our DFT code (96 atoms): 34 s on 16 vCPUs (AMD EPYC).", "rev-vdW-DF2 single point on a slab in our DFT code, with a search for lower electronic states, 3 runs (96 to 108 atoms): 20 to 332 s each on 16 vCPUs (AMD EPYC).", "r²SCAN+rVV10 single point on a slab in our DFT code, with a search for lower electronic states, 2 runs (96 to 108 atoms): 98 to 295 s each on 16 vCPUs (AMD EPYC, Intel Xeon).", "optB88-vdW single point on a slab in our DFT code, with a search for lower electronic states, 2 runs (96 to 108 atoms): 34 to 93 s each on 16 vCPUs (AMD EPYC, Intel Xeon).", "RPBE single point on a slab in our DFT code, with a search for lower electronic states, 2 runs (96 to 108 atoms): 19 to 23 s each on 16 vCPUs (AMD EPYC).", "searches for saddles and their ends with a learned potential, and not DFT (108 atoms): 20 s on one shared H100.", "rev-vdW-DF2 force constants of an adsorbate by finite differences in our DFT code, 2 runs (108 atoms): 695 to 701 s each on 16 vCPUs (AMD EPYC)."]}